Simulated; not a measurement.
{"formula": "Ta2WBe2", "space_group": "P4/mbm", "property": "relaxed structure and formation energy", "method": {"name": "r²SCAN", "program": "dft", "known_error": "On alloys and other crystals with few anions or none in our tests, it missed measured formation enthalpies by 0.05 eV per atom and volumes by 1.5% on average. Its competing phases and elements may have used any of our builds. Put on one zero, their energies agreed within 0.13 meV per atom in nine of ten, but about one magnetic run in fifty ended in another state."}, "notes": ["A learned potential took the relaxation's first steps, and DFT finished it. No distortion of lower symmetry was looked for, except any that an order of spins or orbitals brings, so the crystal may be unstable against one.", "The values with spin–orbit coupling rest on a further run, with no atom moved. All the others leave it out.", "The hull is built from a list of measured and predicted phases of these elements, in the same method. Most of those were relaxed by a learned potential and then loosely by DFT, which in a few left the potential's cell as it was.", "In our tests the cohesive energies of 22 transition metals missed by 0.4 eV per atom on average, and a compound carries its elements' errors in proportion.", "The states at the Fermi level are averaged over about 0.1 eV.", "The formation energy is relative to bcc Ta, bcc W and hcp Be.", "Our list of phases has no other structure of this formula, so none was compared."], "values": {"formation_energy_eV_per_atom": -0.269, "energy_above_hull_meV_per_atom": 0, "cohesive_energy_eV_per_atom": 6.57, "band_gap_eV": 0.0, "states_at_fermi_level_per_eV_per_atom": 0.4, "unenhanced_sommerfeld_coefficient_mJ_per_K2_per_mol_of_atoms": 0.94, "density_g_per_cm3": 13.91, "volume_Å3_per_atom": 13.46, "magnetic_order": "none", "formation_energy_with_spin_orbit_eV_per_atom": -0.271, "band_gap_with_spin_orbit_eV": 0.0, "states_at_fermi_level_with_spin_orbit_per_eV_per_atom": 0.42, "dimensions_of_bonding": 3, "is_polar": false, "nearest_neighbours_Å": {"Be–Be": 2.1, "Ta–Be": 2.47, "W–Be": 2.56}, "neighbours": {"Ta": "6 Be (2 at 2.47 and 4 at 2.54 Å), 4 W at 2.87 Å and 7 Ta (1 at 3.25 and 6 at 3.31 Å)", "W": "4 Be at 2.56 Å, 8 Ta at 2.87 Å and 2 W at 3.31 Å", "Be": "1 Be at 2.10 Å, 6 Ta (2 at 2.47 and 4 at 2.54 Å) and 2 W at 2.56 Å"}, "lowest_mixture_of_other_formulas": [{"formula": "Ta3W3Be4", "space_group": "Amm2", "share_of_atoms": 0.667, "formation_energy_eV_per_atom": -0.269, "structure_is_by_analogy": true}, {"formula": "Ta3Be2", "space_group": "P4/mbm", "share_of_atoms": 0.333, "formation_energy_eV_per_atom": -0.203, "structure_is_from": "the Materials Project"}], "energy_above_that_mixture_meV_per_atom": -22}, "structure": {"cell": {"a": 6.378, "c": 3.308}, "sites": [["Ta", "4g", 0.1799, 0.6799, 0], ["W", "2b", 0, 0, 0.5], ["Be", "4h", 0.3838, 0.8838, 0.5]], "relaxed_in": "r²SCAN", "before_relaxation": {"source": "a calculated one from the Open Quantum Materials Database", "space_group": "P4/mbm", "cell": {"a": 6.399, "c": 3.321}, "sites": [["Ta", "4g", 0.1801, 0.6801, 0], ["W", "2b", 0, 0, 0.5], ["Be", "4h", 0.3842, 0.8842, 0.5]]}}, "notes_on_the_results": {"notes": ["The relaxed crystal is itself among the listed phases, one from OQMD.", "No lower state came from starting with parallel or opposed spins."]}, "run_times": {"relaxation_and_ground_state": ["The learned potential PET-MAD, first guess at the structure, which DFT may not use (10 atoms): 15 s on 4 vCPUs (Intel Xeon).", "r²SCAN single point, 11 runs: from 8 s (10 atoms, 224 k-points, light settings) to 33 s (20 atoms, 128 k-points, spin-polarised, light settings) on 4 vCPUs (Intel Xeon), summing to 2.8 min.", "r²SCAN single point, 2 runs (20 atoms, spin-polarised, light settings): 12 s (160 k-points) and 13 s (112 k-points) on 16 vCPUs (Intel Xeon).", "r²SCAN relaxation (10 atoms, 256 k-points, 6 steps): 19 s on 4 vCPUs (Intel Xeon).", "r²SCAN single point with band energies (10 atoms, 350 k-points, bands at 165 k-points): 5 s on 16 vCPUs (Intel Xeon).", "r²SCAN single point with density of states (10 atoms, 225 k-points, 1,800-point k-mesh for the density of states): 12 s on 16 vCPUs (Intel Xeon).", "r²SCAN+SOC single point with density of states (10 atoms, 225 k-points, 1,800-point k-mesh for the density of states): 29 s on 16 vCPUs (Intel Xeon).", "Together these used 32 vCPU-minutes."]}}